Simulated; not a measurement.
{"material": "amorphous SiO₂/largely crystalline HfO₂ with an oxide layer of 50% Sc and 50% Y", "family": "dipole layers between amorphous silica and largely crystalline hafnia", "design": {"dopant": "Y", "codopant": "Sc", "share": 50}, "added_cations_1e14_per_cm2": {"Sc": 3.63, "Y": 3.63}, "method": "Learned potentials made this structure. NEP89 quenched the two films, and PET-MAD relaxed them, and then, with every mass set to 25 u, melted the middle of the stack at 5000 K, held it at 3200 K for 4.5 ps, cooled it to 1400 K in 9 ps and then to 100 K, and relaxed it. r²SCAN at 500 eV (PAW, Γ point, dipole correction) then relaxed it for up to 12 steps, towards 0.12 eV/Å. Atoms tagged 0 stayed where the potentials put them, and those tagged 2 moved as one body. The undoped stacks' and crystalline oxides' values were calculated beforehand in the DFT code, with the same PAW files. A threshold shift is the vacuum step of a blank, which is the same stack with a layer of HfO₂, less this stack's.", "check_against_measurements": "This method missed its check: for six elements, differences between mean shifts were 0.32 V off, where 0.25 was allowed and predicting no change gives 0.44. That supports a large change's direction, and not its size. The other quantities are unchecked. Measured with Sc alone, in other stacks: −0.05 V for a whole film of its oxide, with fixed charge taken out (Adachi et al., ECS Transactions 11(4), 157, 2007). Measured with Y alone, in other stacks: −0.14 V for 0.1 nm of its oxide, and −0.22 V for 0.7 nm (Zheng et al., IEEE Transactions on Electron Devices, 2022).", "limits": "There is no silicon channel, gate metal or fixed charge, and the layer was put at the interface by hand. The potentials have no explicit long-range electrostatics. PET-MAD's energies favour large dipoles more than r²SCAN's do, so it probably exaggerates differences between layers. The slab's free faces can set its gap. The melt's height is fixed by an assumed volume for each oxide, which the added thickness mostly repeats.", "note": "This is one small glass. Its step scatters from glass to glass by 0.6 to 1.2 V, depending on the layer, so only the mean of many is a prediction. A state's shares are as the DFT code divides it among the atoms, and another division would give other shares.", "zero_of_the_shifts": "The blank only adds HfO₂ to HfO₂, which should shift nothing, yet its vacuum step lies 0.26 ± 0.05 V from that of the stack with no layer, for an unknown cause. So the zero of these shifts is unsure by about that much, and those from the blank were mostly more negative than the measured ones.", "threshold_shift_of_all_cells_V": {"mean": -0.287, "standard_error": 0.081, "cells": 128, "mean_from_the_stack_with_no_layer": -0.023}, "r2SCAN": {"vacuum_step_hafnia_less_silica_eV": -1.517, "slab_gap_eV": 4.43, "highest_filled_state_shares": {"Si": 0.0, "O": 0.95, "Hf": 0.02, "Sc": 0.02, "Y": 0.01}, "lowest_empty_state_shares": {"Si": 0.0, "O": 0.39, "Hf": 0.56, "Sc": 0.04, "Y": 0.01}, "threshold_shift_V": -0.575, "largest_force_left_eV_per_angstrom": 0.072, "dopants": {"Sc": {"effective_coordination_number": 4.81, "oxygen_bond_angstrom": 2.054, "share_of_its_oxygens_on_Si": 0.25, "share_of_its_oxygens_on_Hf": 0.85}, "Y": {"effective_coordination_number": 5.52, "oxygen_bond_angstrom": 2.274, "share_of_its_oxygens_on_Si": 0.33, "share_of_its_oxygens_on_Hf": 0.81}}, "Si_O_Si_bridges": 40, "oxygens_on_one_Si": 16, "O_O_bonds": 0}, "structure_from_the_learned_potentials": {"cell_angstrom": [10.5, 10.5, 29.0], "elements": "Si O Si Si Si O O O O Si O O Si O O O O O Si O O Si O O Si Si O Si O Si O O O O Si O O Si O Si O O O Si Si O Si Si Si O Si O O O Si O O O O O O O O Si O O O O O Si O O O Hf Hf Hf Hf Hf Hf O Hf O Hf O O O O O Hf Hf O O O O Hf O O O Hf O O O O O Hf O O O O Hf Hf Hf Hf O O O O O O O O Hf O Hf O O O Hf O O O O Hf O O O O Hf O Hf O O Hf O O Sc O Y O Y O O Y O O O Sc O Sc O Sc O O Y", "tags": "11110110001110111110001100100110001001000111100100111100011001000011011112122121111121212221122221111212121121221211221111211221112211222222122211111111111111111111", "positions_angstrom": [[9.685, 8.029, 11.791], [9.894, 9.643, 11.836], [5.843, 8.903, 11.094], [2.691, 7.952, 9.274], [8.864, 7.868, 6.361], [0.069, 1.721, 11.545], [0.366, 4.152, 12.326], [5.533, 2.681, 6.698], [7.373, 4.471, 6.058], [2.384, 2.802, 8.914], [5.24, 3.086, 16.059], [9.215, 3.843, 10.335], [4.668, 6.026, 11.657], [10.433, 10.126, 8.589], [3.258, 9.424, 9.031], [8.782, 0.914, 9.922], [9.44, 7.706, 10.219], [3.223, 1.591, 9.685], [8.057, 7.458, 9.409], [9.747, 3.645, 5.41], [7.304, 3.575, 8.503], [9.928, 2.061, 5.79], [3.03, 5.973, 12.094], [8.594, 7.392, 12.772], [4.35, 5.27, 8.818], [6.373, 3.944, 7.209], [2.183, 8.033, 10.806], [0.784, 9.171, 7.577], [3.167, 4.187, 8.699], [2.524, 8.568, 15.166], [1.558, 9.873, 15.51], [6.188, 0.344, 5.68], [8.029, 0.079, 7.525], [1.421, 7.861, 8.263], [0.08, 3.249, 11.009], [2.064, 2.247, 7.451], [4.922, 0.519, 8.032], [7.153, 7.314, 15.825], [10.311, 8.581, 6.44], [8.949, 4.845, 6.191], [3.718, 6.763, 8.898], [2.464, 8.194, 13.566], [4.872, 7.628, 11.379], [8.495, 4.525, 9.057], [4.105, 0.239, 9.379], [1.906, 10.106, 6.894], [2.13, 1.106, 6.317], [9.342, 0.652, 11.469], [5.07, 1.144, 6.532], [5.334, 5.141, 7.55], [4.728, 2.006, 14.878], [6.004, 1.17, 14.381], [5.064, 10.255, 10.588], [7.775, 5.872, 9.585], [7.746, 10.481, 5.919], [3.649, 1.097, 5.734], [9.071, 6.394, 5.686], [4.979, 5.137, 10.314], [6.404, 5.995, 15.407], [9.815, 1.931, 7.419], [0.899, 1.515, 5.319], [6.599, 9.333, 12.413], [9.45, 4.824, 7.748], [9.256, 0.728, 8.358], [8.181, 7.773, 7.846], [7.981, 8.925, 5.48], [8.519, 3.919, 14.904], [8.343, 1.029, 12.674], [8.751, 1.072, 5.202], [2.111, 7.324, 12.247], [6.874, 8.392, 9.949], [1.152, 3.264, 9.819], [1.798, 9.186, 20.03], [7.014, 9.195, 23.369], [5.226, 9.226, 17.152], [8.764, 6.61, 22.27], [5.261, 1.359, 22.267], [3.129, 4.912, 19.677], [5.262, 6.608, 22.271], [5.538, 5.442, 12.839], [10.445, 2.495, 19.086], [5.946, 0.54, 17.413], [7.07, 4.446, 19.674], [3.123, 5.339, 14.902], [1.76, 10.49, 23.738], [9.165, 1.193, 20.034], [0.017, 5.202, 21.791], [1.759, 6.466, 20.157], [0.013, 9.197, 23.37], [1.762, 6.609, 22.274], [0.009, 10.451, 21.785], [6.757, 8.766, 15.224], [4.853, 3.983, 19.205], [3.51, 10.446, 21.783], [0.013, 3.945, 23.371], [7.013, 2.472, 21.979], [1.76, 2.795, 23.795], [3.048, 6.009, 18.011], [9.031, 4.888, 16.656], [3.236, 1.534, 18.113], [0.118, 5.601, 17.687], [8.764, 8.046, 23.797], [1.523, 1.23, 20.154], [5.262, 10.487, 23.74], [7.092, 7.619, 19.371], [0.013, 7.728, 21.979], [3.624, 1.015, 15.481], [0.153, 8.477, 18.208], [8.76, 10.488, 23.744], [3.24, 0.153, 19.654], [8.764, 1.36, 22.269], [3.513, 9.195, 23.368], [10.448, 9.957, 19.64], [1.762, 8.049, 23.798], [5.756, 9.106, 19.249], [9.134, 3.893, 19.767], [7.014, 10.445, 21.784], [3.512, 7.721, 21.982], [5.685, 6.339, 20.087], [8.495, 9.188, 19.515], [6.694, 7.726, 17.377], [7.292, 10.305, 13.94], [0.012, 2.479, 21.977], [5.103, 2.368, 17.976], [1.431, 3.894, 19.47], [7.013, 7.722, 21.98], [8.759, 5.237, 23.741], [1.85, 5.388, 16.449], [8.649, 6.491, 20.19], [3.427, 9.294, 18.106], [5.262, 2.795, 23.794], [3.508, 5.194, 21.788], [1.902, 1.327, 16.431], [5.021, 1.184, 20.091], [7.01, 5.196, 21.786], [3.511, 2.472, 21.98], [5.26, 5.236, 23.744], [3.511, 3.944, 23.371], [8.764, 2.796, 23.797], [1.76, 1.361, 22.266], [6.942, 2.621, 18.819], [5.263, 8.046, 23.794], [7.012, 3.943, 23.369], [1.762, 5.238, 23.75], [7.604, 5.332, 18.007], [9.333, 2.067, 15.314], [9.625, 2.973, 17.184], [7.068, 0.422, 19.49], [0.398, 0.697, 17.888], [1.902, 3.655, 13.956], [0.476, 7.094, 12.366], [0.71, 1.961, 14.835], [9.375, 5.472, 13.466], [1.643, 7.508, 16.102], [0.346, 5.118, 15.03], [2.107, 3.372, 16.435], [2.035, 7.846, 18.533], [4.043, 8.629, 15.634], [10.386, 5.521, 19.733], [4.063, 3.017, 13.8], [5.013, 4.846, 14.619], [8.87, 0.078, 15.324], [8.78, 6.986, 15.79], [10.152, 8.908, 16.194]]}, "structure_after_r2SCAN": {"cell_angstrom": [10.5, 10.5, 29.0], "elements": "Si O Si Si Si O O O O Si O O Si O O O O O Si O O Si O O Si Si O Si O Si O O O O Si O O Si O Si O O O Si Si O Si Si Si O Si O O O Si O O O O O O O O Si O O O O O Si O O O Hf Hf Hf Hf Hf Hf O Hf O Hf O O O O O Hf Hf O O O O Hf O O O Hf O O O O O Hf O O O O Hf Hf Hf Hf O O O O O O O O Hf O Hf O O O Hf O O O O Hf O O O O Hf O Hf O O Hf O O Sc O Y O Y O O Y O O O Sc O Sc O Sc O O Y", "tags": "11110110001110111110001100100110001001000111100100111100011001000011011112122121111121212221122221111212121121221211221111211221112211222222122211111111111111111111", "positions_angstrom": [[9.741, 8.081, 11.756], [9.991, 9.687, 11.761], [5.861, 8.937, 11.09], [2.706, 7.966, 9.244], [8.864, 7.868, 6.361], [0.132, 1.757, 11.493], [0.417, 4.198, 12.265], [5.533, 2.681, 6.698], [7.373, 4.471, 6.058], [2.384, 2.802, 8.914], [5.314, 3.21, 15.983], [9.213, 3.864, 10.334], [4.698, 6.058, 11.628], [10.433, 10.126, 8.589], [3.265, 9.436, 8.993], [8.794, 0.948, 9.91], [9.459, 7.717, 10.2], [3.21, 1.595, 9.696], [8.066, 7.471, 9.408], [9.747, 3.645, 5.41], [7.304, 3.575, 8.503], [9.928, 2.061, 5.79], [3.059, 5.99, 12.053], [8.66, 7.492, 12.773], [4.35, 5.27, 8.818], [6.373, 3.944, 7.209], [2.219, 8.071, 10.775], [0.784, 9.171, 7.577], [3.167, 4.187, 8.699], [2.591, 8.647, 15.071], [1.647, 9.973, 15.377], [6.188, 0.344, 5.68], [8.029, 0.079, 7.525], [1.421, 7.861, 8.263], [0.098, 3.287, 10.97], [2.064, 2.247, 7.451], [4.922, 0.519, 8.032], [7.22, 7.427, 15.755], [10.311, 8.581, 6.44], [8.949, 4.845, 6.191], [3.718, 6.763, 8.898], [2.51, 8.249, 13.485], [4.893, 7.66, 11.365], [8.489, 4.535, 9.053], [4.098, 0.247, 9.375], [1.906, 10.106, 6.894], [2.13, 1.106, 6.317], [9.415, 0.689, 11.426], [5.07, 1.144, 6.532], [5.334, 5.141, 7.55], [4.82, 2.125, 14.804], [6.12, 1.335, 14.299], [5.052, 10.266, 10.582], [7.776, 5.886, 9.587], [7.746, 10.481, 5.919], [3.649, 1.097, 5.734], [9.071, 6.394, 5.686], [4.996, 5.151, 10.3], [6.542, 6.082, 15.295], [9.815, 1.931, 7.419], [0.899, 1.515, 5.319], [6.619, 9.4, 12.396], [9.45, 4.824, 7.748], [9.256, 0.728, 8.358], [8.181, 7.773, 7.846], [7.981, 8.925, 5.48], [8.587, 4.007, 14.79], [8.432, 1.077, 12.629], [8.751, 1.072, 5.202], [2.15, 7.35, 12.198], [6.902, 8.422, 9.956], [1.134, 3.299, 9.761], [1.84, 9.309, 19.905], [7.043, 9.314, 23.234], [5.271, 9.356, 17.036], [8.793, 6.73, 22.136], [5.29, 1.478, 22.133], [3.166, 5.035, 19.553], [5.291, 6.727, 22.137], [5.6, 5.493, 12.788], [10.493, 2.614, 18.955], [6.001, 0.663, 17.301], [7.122, 4.569, 19.548], [3.188, 5.462, 14.823], [1.79, 10.609, 23.604], [9.215, 1.306, 19.892], [0.046, 5.321, 21.656], [1.791, 6.584, 20.027], [0.042, 9.316, 23.235], [1.791, 6.728, 22.14], [0.038, 10.57, 21.651], [6.824, 8.885, 15.17], [4.898, 4.118, 19.087], [3.54, 10.565, 21.649], [0.042, 4.064, 23.237], [7.043, 2.591, 21.845], [1.789, 2.914, 23.661], [3.095, 6.121, 17.892], [9.072, 5.003, 16.532], [3.275, 1.668, 18.009], [0.156, 5.712, 17.567], [8.793, 8.165, 23.662], [1.553, 1.35, 20.023], [5.291, 10.606, 23.606], [7.108, 7.743, 19.268], [0.043, 7.847, 21.845], [3.748, 1.102, 15.413], [0.203, 8.583, 18.098], [8.79, 10.607, 23.61], [3.278, 0.276, 19.525], [8.793, 1.479, 22.135], [3.542, 9.314, 23.234], [10.487, 10.071, 19.512], [1.791, 8.168, 23.664], [5.778, 9.237, 19.134], [9.188, 4.009, 19.641], [7.044, 10.564, 21.65], [3.541, 7.84, 21.848], [5.7, 6.47, 19.972], [8.53, 9.297, 19.384], [6.677, 7.806, 17.284], [7.345, 10.413, 13.886], [0.041, 2.598, 21.842], [5.153, 2.486, 17.9], [1.478, 4.019, 19.335], [7.042, 7.841, 21.846], [8.788, 5.356, 23.607], [1.892, 5.477, 16.347], [8.666, 6.593, 20.059], [3.458, 9.444, 17.963], [5.292, 2.914, 23.659], [3.538, 5.313, 21.654], [1.991, 1.407, 16.321], [5.06, 1.317, 19.958], [7.039, 5.315, 21.651], [3.541, 2.591, 21.846], [5.29, 5.356, 23.609], [3.54, 4.063, 23.237], [8.793, 2.915, 23.663], [1.789, 1.48, 22.131], [6.998, 2.738, 18.721], [5.292, 8.166, 23.66], [7.042, 4.062, 23.235], [1.791, 5.357, 23.616], [7.645, 5.443, 17.884], [9.419, 2.166, 15.214], [9.682, 3.095, 17.063], [7.117, 0.538, 19.357], [0.462, 0.804, 17.75], [1.989, 3.751, 13.868], [0.519, 7.119, 12.307], [0.799, 2.058, 14.736], [9.422, 5.519, 13.363], [1.705, 7.615, 16.024], [0.395, 5.226, 14.925], [2.184, 3.47, 16.302], [2.086, 7.967, 18.406], [4.118, 8.698, 15.516], [10.419, 5.651, 19.595], [4.138, 3.129, 13.735], [5.078, 4.955, 14.578], [8.938, 0.183, 15.246], [8.847, 7.136, 15.76], [10.221, 9.03, 16.087]]}, "run_times": ["melt and quench of 2 cells with the learned potential PET-MAD, 64 runs (164 atoms): 2,066 to 5,312 s each on 4 vCPUs (AMD EPYC, Intel Xeon).", "r²SCAN relaxation, 128 runs (164 atoms): 88 to 698 s each on 16 vCPUs (AMD EPYC, Intel Xeon).", "HSE06 single point, 4 runs (164 atoms): 453 to 908 s each on 16 vCPUs (AMD EPYC, Intel Xeon)."]}